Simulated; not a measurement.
{"formula": "MnRh2S4", "space_group": "Fd-3m", "property": "band gap and magnetic moments under pressure", "method": {"name": "r²SCAN, from cells of slightly less and more volume with the shape and atoms relaxed, at 0 K", "program": "dft", "known_error": "In our tests of r²SCAN on nine mostly stiff crystals without moments, the gap's dE/d ln V was on average 1.0 eV from the measured one and its dE/dP 7 meV per GPa, though a soft crystal's error per GPa can be many times that, and those tests say nothing of a magnet's slopes."}, "notes": ["The remaining notes are on the crystal's structure and ground state.", "r²SCAN can choose the wrong magnetic order, or give one to a crystal that really has none."], "caution": "Some of these results are doubtful; see the notes after them.", "structure": {"origin_choice": 2, "cell": {"a": 10.012}, "sites": [["Mn", "8a", 0.125, 0.125, 0.125], ["Rh", "16d", 0.5, 0.5, 0.5], ["S", "32e", 0.2631, 0.2631, 0.2631]], "relaxed_in": "r²SCAN", "starting_structure": "a calculated one from the Alexandria database"}, "values": {"gap_slope_with_pressure_meV_per_GPa": -6.9, "gap_slope_with_log_volume_eV": 0.72, "least_direct_gap_slope_with_log_volume_eV": 0.53, "log_moment_slope_with_log_volume": 0.29, "hydrostatic_bulk_modulus_GPa": 104}, "ground_state": {"method": "r²SCAN", "program": "dft", "energy_above_hull_meV_per_atom": 0, "band_gap_eV": 0.91, "magnetic_order": "antiferromagnetic"}, "notes_on_the_results": {"notes": ["With 2% less and more volume (steps of 0.02 in ln V), and the shape and atoms relaxed, in the same magnetic order, the pressure changes by +2.15 and −1.99 GPa, which is a bulk modulus of 104 GPa.", "The r²SCAN gap changes by −15 meV when squeezed and by +14 meV when stretched, so dE/d ln V is 0.72 eV and dE/dP is −6.9 meV per GPa.", "The least direct gap changes by −11 meV when squeezed and by +10 meV when stretched, so its dE/d ln V is 0.53 eV and its dE/dP is −5.1 meV per GPa.", "The integral of the spin density's size, which is 0.69 μB per atom, changes by −0.62% when squeezed and by +0.55% when stretched, so d ln m/d ln V is 0.29.", "A slope of under 1 eV in the volume is within the method's error, so even its sign is unsure.", "The remaining notes are on the crystal's structure and ground state.", "Without a U, the gap in r²SCAN of a compound with moments on an open d shell can be several times too narrow."]}, "run_times": {"this_property": ["r²SCAN relaxation in a fixed cell, 3 runs (14 atoms, 6×6×6 k-mesh, spin-polarised): from 11 s (1 step) to 29 s (3 steps) on 16 vCPUs (AMD EPYC), summing to 57 s.", "r²SCAN single point with band energies, 3 runs (14 atoms, 6×6×6 k-mesh, bands at 9 k-points, spin-polarised): 23 to 24 s each on 4 vCPUs (AMD EPYC), summing to 70 s.", "Together these used 20 vCPU-minutes."]}}